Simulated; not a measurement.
{"formula": "Ca5Ge3O11", "space_group": "P-1", "property": "point defect", "of": {"defect": "F on O's site", "site": ["O", "2i", 0.2924, 0.9941, 0.1025]}, "method": {"name": "r²SCAN supercell at one k-point, searched from several starting structures in PBEsol, corrected for its size, and set against HSE06's band edges", "program": "VASP 6.6.1, with our DFT code for the band edges and the permittivity, and pydefect 0.10.1 for the correction", "known_error": "Twenty donors' levels were 0.15 eV from measured ones on average, but the seven deeper than 0.1 eV were 0.4 off and the worst 1.4; formation energies were 0.5 eV off for Schottky and Frenkel pairs, nearly all in halides, and a like calculation of neutral oxygen vacancies was 0.8 eV off."}, "notes": ["Charges from +1 to −1 were calculated, in a supercell of 114 atoms whose images lie 10.9 Å apart. There, at one mean-value k-point, away from Γ, VASP relaxed twelve defect structures with PBEsol, and then, with r²SCAN, the best at each charge that the defect held. A relaxation stops, often at its first step in the second functional, once it is predicted to gain under 4 meV more in the first or 8 meV in the second, and that gain is counted. One that runs out of steps may have up to 50 meV left. The size correction (after Kumagai and Oba) uses a static permittivity of 8.8 to 12.8 by axis. Of three sites it is on the one that is lowest at a charge of +1, by 0.47 and 0.66 eV in PBEsol. Its other charges were started only there, and on another site its levels may differ. Of the eleven sites that O has, only three were calculated.", "The remaining notes are on the crystal's structure and ground state.", "The gap in r²SCAN is typically 20 to 30% too narrow, by our tests."], "caution": "Some of these results are doubtful; see the notes after them.", "values": {"host_band_gap_eV": 5.19, "stable_charges": [1, -1], "transition_levels": [{"charges": "+1/-1", "above_valence_band_eV": 3.72, "below_conduction_band_eV": 1.47}], "formation_energy_with_fermi_level_at_valence_band_top_eV": {"+1": -2.22, "0": 2.0, "-1": 5.23}, "formation_energy_with_fermi_level_in_mid_gap_eV": 0.38, "growth_for_these_energies": {"favours_the_defect": "most", "chemical_potentials_from_elements_at_0_K_eV": {"F": -4.33, "O": -2.87}, "in_equilibrium_with": ["the phases into which the crystal would decompose, in its place", "elemental Ge", "solid Ca₂GeO₄ from the Materials Project", "solid CaF₂ from the Materials Project"]}, "capture_of_a_carrier": {"charge_before": -1, "captures": "hole", "zero_phonon_line_eV": 3.23, "relaxation_energy_eV": 1.57, "mean_phonon_energy_meV": 50, "huang_rhys_factor": 31.4, "classical_barrier_to_nonradiative_capture_eV": 0.44, "emission_peak_if_radiative_eV": 1.66, "emission_width_at_300_K_eV": 0.76}}, "structure": {"cell": {"a": 6.96, "b": 6.981, "c": 11.019, "alpha": 85.45, "beta": 84.47, "gamma": 77.53}, "sites": [["Ca", "2i", 0.0032, 0.0325, 0.2431], ["Ca", "2i", 0.0747, 0.4506, 0.7536], ["Ca", "2i", 0.2887, 0.7009, 0.0044], ["Ca", "2i", 0.318, 0.6743, 0.4931], ["Ca", "2i", 0.4596, 0.0947, 0.7681], ["Ge", "2i", 0.1939, 0.1828, 0.4636], ["Ge", "2i", 0.2059, 0.2142, 0.0159], ["Ge", "2i", 0.4542, 0.4263, 0.2675], ["O", "2i", 0.0107, 0.6859, 0.8946], ["O", "2i", 0.0251, 0.7118, 0.6051], ["O", "2i", 0.1319, 0.1533, 0.8766], ["O", "2i", 0.1645, 0.1579, 0.621], ["O", "2i", 0.248, 0.5779, 0.2117], ["O", "2i", 0.2834, 0.9664, 0.3873], ["O", "2i", 0.2924, 0.9941, 0.1025], ["O", "2i", 0.3658, 0.3414, 0.4237], ["O", "2i", 0.3742, 0.3612, 0.9633], ["O", "2i", 0.3991, 0.7788, 0.7956], ["O", "2i", 0.4085, 0.4274, 0.6696]], "relaxed_in": "r²SCAN", "starting_structure": "a measured one from the Crystallography Open Database"}, "ground_state": {"method": "r²SCAN", "program": "our DFT code", "energy_above_hull_meV_per_atom": 10, "magnetic_order": "none"}, "notes_on_the_results": {"notes": ["Aligned by the mean electrostatic potential, HSE06's valence-band top lies 0.76 eV below r²SCAN's, and its conduction-band bottom 0.31 eV above r²SCAN's, whose gap is 4.11 eV with the supercell's settings. Unless it is said below, a deep level stays put while those edges move, so its depth changes by that edge's shift.", "The level (+1/−1) takes more than one electron at once (negative U), and there the charge 0 lies 0.49 eV higher.", "At a charge of +1, it has 1 Ge at 1.92 Å and 3 Ca at 2.46 to 2.58 Å, where O had 1 Ge at 1.76 Å and 3 Ca at 2.29 to 2.40 Å. At a charge of −1, it has 3 Ca at 2.26 to 2.29 Å, 1 Ge at 2.42 Å and 1 O at 2.75 Å, where O had 1 Ge at 1.76 Å and 3 Ca at 2.29 to 2.40 Å, and lies 0.7 Å off the site, and one O atom has moved 0.8 Å away from the defect's site.", "These energies put the crystal 10 meV per atom above its competing phases of other formulas, which is within the functional's error, so it is taken as level with them, which narrows the chemical potentials' range or fixes them.", "At a charge of −1 the defect can capture a hole from the valence-band top, which frees 3.23 eV. The atoms then move, by 3.9 amu^½ Å in mass-weighted distance, and give 1.57 eV to phonons, so the emission peaks at 1.66 eV. Of that relaxation, 0.34 eV is the correction for the cell's size, mostly for the ions' polarisation beyond it. The motion and its forces are only those within the cell. By the forces that set off that motion, the phonons' mean energy is 50 meV, and so the Huang–Rhys factor is 31. That makes the band 0.66 eV wide at half its height in the cold, and 0.76 eV at 300 K. The two states' parabolas cross 0.44 eV up, which is the classical barrier to capture without light. Any error in HSE06's gap passes into these energies. This capture is at the level (0/−1), 3.23 eV above the valence-band top and 1.96 eV below the conduction-band bottom. That isn't among the levels above, since the state at a charge of 0 misses being stable by 0.49 eV where it comes nearest. In that state, with one unpaired electron and 60% of the atoms' spin on one Ge and one O, it has 3 Ca at 2.30 Å and 1 Ge at 2.37 Å, where O had 1 Ge at 1.76 Å and 3 Ca at 2.29 to 2.40 Å, and lies 0.5 Å off the site. Stiff modes rule the phonons' mean energy, so the Huang–Rhys factor is a lower bound. The hole is taken from its band's edge, though by this method it first traps itself in this crystal, by 1.06 eV, which would lower the zero-phonon line by as much. In our tests in GaN, this method's emission peaks were 0.15 to 0.9 eV too low.", "F₂ and O₂ are taken as no richer than at 1000 K and 1 bar, and all else is at 0 K. With the Fermi level less than 2.22 eV above the valence-band top its energy is below zero, so it would form until it had pushed the Fermi level back.", "Only the nearest neighbours are listed, so longer bonds may be left out. HSE06 often makes so wide a gap too narrow, by a few tenths of an eV or, in the widest, by over 2 eV, so levels may lie further from one edge or both than is given, and one just inside the true gap may be missed. The edges' error also passes into the formation energies of charged states, and of those with a shallow or localised carrier."]}, "run_times": {"this_property": ["Our DFT code, r²SCAN single point (38 atoms, 18 k-points): 9 s on 16 vCPUs (AMD EPYC).", "Our DFT code, HSE06 single point with band energies (38 atoms, 12 k-points, bands at 2 k-points): 4.3 min on 16 vCPUs (AMD EPYC).", "Our DFT code, r²SCAN single point with band energies (38 atoms, 48 k-points, bands at 4 k-points): 20 s on 16 vCPUs (AMD EPYC).", "Our DFT code, r²SCAN DFPT Γ-point phonons, permittivity and Born charges with their ground state (38 atoms, 18 k-points, further k-points of its own for the field's response): 2.5 min on 16 vCPUs (AMD EPYC).", "pydefect, finite-size charge corrections, 12 runs: 2 to 4 s each on 4 vCPUs, summing to 35 s.", "Its runs, timed or not, include those on the perfect crystal, and any on an element, but not those behind its hull of competing phases."]}}